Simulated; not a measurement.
{"material": "amorphous SiO₂/largely crystalline HfO₂ with an oxide layer of 75% Ta and 25% Mg", "family": "dipole layers between amorphous silica and largely crystalline hafnia", "design": {"dopant": "Mg", "codopant": "Ta", "share": 75}, "added_cations_1e14_per_cm2": {"Mg": 1.81, "Ta": 5.44}, "method": "Learned potentials made this structure. NEP89 quenched the two films, and PET-MAD relaxed them, and then, with every mass set to 25 u, melted the middle of the stack at 5000 K, held it at 3200 K for 4.5 ps, cooled it to 1400 K in 9 ps and then to 100 K, and relaxed it. r²SCAN at 500 eV (PAW, Γ point, dipole correction) then relaxed it for up to 12 steps, towards 0.12 eV/Å. Atoms tagged 0 stayed where the potentials put them, and those tagged 2 moved as one body. The undoped stacks' and crystalline oxides' values were calculated beforehand in the DFT code, with the same PAW files. A threshold shift is the vacuum step of a blank, which is the same stack with a layer of HfO₂, less this stack's.", "check_against_measurements": "This method missed its check: for six elements, differences between mean shifts were 0.32 V off, where 0.25 was allowed and predicting no change gives 0.44. That supports a large change's direction, and not its size. The other quantities are unchecked.", "limits": "There is no silicon channel, gate metal or fixed charge, and the layer was put at the interface by hand. The potentials have no explicit long-range electrostatics. PET-MAD's energies favour large dipoles more than r²SCAN's do, so it probably exaggerates differences between layers. The slab's free faces can set its gap. The melt's height is fixed by an assumed volume for each oxide, which the added thickness mostly repeats.", "note": "This is one small glass. Its step scatters from glass to glass by 0.6 to 1.2 V, depending on the layer, so only the mean of many is a prediction. A state's shares are as the DFT code divides it among the atoms, and another division would give other shares.", "zero_of_the_shifts": "The blank only adds HfO₂ to HfO₂, which should shift nothing, yet its vacuum step lies 0.26 ± 0.05 V from that of the stack with no layer, for an unknown cause. So the zero of these shifts is unsure by about that much, and those from the blank were mostly more negative than the measured ones. This layer's mean shift is negative from the blank and positive from the stack with no layer, so the calculation doesn't show which way it moves a threshold.", "threshold_shift_of_all_cells_V": {"mean": -0.148, "standard_error": 0.067, "cells": 127, "mean_from_the_stack_with_no_layer": 0.116}, "r2SCAN": {"vacuum_step_hafnia_less_silica_eV": -0.962, "slab_gap_eV": 3.739, "highest_filled_state_shares": {"O": 0.96, "Si": 0.0, "Hf": 0.04, "Ta": 0.0, "Mg": 0.0}, "lowest_empty_state_shares": {"O": 0.34, "Si": 0.02, "Hf": 0.08, "Ta": 0.56, "Mg": 0.01}, "threshold_shift_V": -0.896, "largest_force_left_eV_per_angstrom": 0.735, "dopants": {"Mg": {"effective_coordination_number": 4.1, "oxygen_bond_angstrom": 2.028, "share_of_its_oxygens_on_Si": 0.29, "share_of_its_oxygens_on_Hf": 0.43}, "Ta": {"effective_coordination_number": 4.67, "oxygen_bond_angstrom": 1.915, "share_of_its_oxygens_on_Si": 0.25, "share_of_its_oxygens_on_Hf": 0.61}}, "Si_O_Si_bridges": 42, "oxygens_on_one_Si": 12, "O_O_bonds": 0}, "structure_from_the_learned_potentials": {"cell_angstrom": [10.5, 10.5, 30.0], "elements": "O O Si O Si O O O O O Si Si O O O O O O O Si O O Si O O O O O Si O O O O Si O Si O Si O O Si O O O Si O O O Si O Si Si Si Si Si O O O O O O O O O Si Si Si Si O Si O Si Hf O O O Hf Hf O O O O O O Hf Hf O O O O O O O O O O O O O O O Hf Hf O O Hf Hf O O Hf Hf O O O Hf O O Hf Hf Hf O Hf O O O O O Hf O O Hf Hf O Hf O O O O Hf Hf O O Hf Hf O O O O Ta O Ta O O O Ta O O O Mg Ta Ta Ta O O Mg O O O O", "tags": "0001001101111000001110110011010100000101011001001011111111001111100000001122122121212221211112212222221121111222212211221121211222112111121211121111111111111111111111111", "positions_angstrom": [[3.497, 2.172, 6.598], [4.709, 10.22, 8.925], [0.591, 2.062, 8.96], [7.322, 2.483, 9.564], [2.102, 1.363, 6.608], [1.678, 7.81, 5.5], [0.769, 2.162, 10.574], [3.05, 4.372, 12.03], [9.574, 1.588, 8.616], [8.633, 0.502, 10.813], [6.851, 3.931, 10.026], [8.448, 5.649, 11.824], [5.578, 3.891, 11.049], [1.025, 2.388, 5.942], [9.637, 4.157, 6.691], [4.038, 8.484, 6.152], [7.383, 0.137, 8.567], [5.687, 0.768, 6.758], [5.26, 8.365, 10.728], [4.565, 4.887, 11.818], [9.573, 6.567, 11.009], [10.448, 8.305, 9.233], [4.55, 0.982, 9.912], [8.158, 4.427, 10.823], [1.365, 6.654, 7.88], [8.922, 6.267, 8.311], [7.842, 8.186, 10.059], [2.454, 7.882, 10.118], [2.509, 8.99, 6.258], [7.058, 6.53, 11.829], [2.26, 10.498, 5.733], [3.086, 0.718, 10.605], [4.19, 7.248, 8.528], [8.236, 1.189, 9.435], [9.948, 6.637, 5.965], [6.011, 10.142, 7.899], [7.526, 5.428, 6.271], [4.042, 7.477, 10.093], [5.747, 3.474, 6.672], [1.552, 9.332, 12.054], [4.978, 2.168, 7.212], [5.529, 4.496, 15.763], [8.855, 5.139, 13.267], [4.911, 2.234, 8.855], [9.001, 5.64, 6.819], [5.124, 5.265, 13.287], [5.216, 6.1, 6.632], [1.629, 1.094, 8.156], [0.694, 2.334, 12.183], [0.963, 3.523, 8.319], [6.757, 8.042, 11.316], [9.172, 7.322, 9.58], [2.591, 0.065, 12.005], [1.93, 4.893, 13.112], [5.329, 5.829, 14.782], [4.299, 6.111, 10.845], [4.031, 6.549, 15.41], [2.617, 4.452, 14.532], [6.573, 4.87, 8.725], [2.074, 9.091, 7.81], [9.545, 9.582, 12.745], [5.569, 0.892, 11.17], [7.53, 0.881, 13.175], [1.339, 6.448, 13.128], [8.888, 0.504, 12.395], [6.244, 4.941, 7.118], [4.938, 7.596, 7.16], [1.471, 7.997, 8.806], [6.199, 8.6, 7.432], [1.042, 6.544, 6.281], [1.518, 5.007, 5.998], [0.704, 3.779, 6.717], [9.793, 9.65, 20.289], [5.869, 7.883, 19.472], [6.35, 6.564, 22.685], [9.85, 4.04, 22.495], [6.24, 4.344, 20.351], [8.1, 5.448, 22.977], [8.096, 9.327, 24.431], [8.355, 4.026, 16.087], [6.35, 4.039, 22.493], [8.161, 4.892, 20.867], [2.85, 6.563, 22.687], [1.066, 9.129, 14.696], [4.599, 5.449, 22.977], [1.098, 0.201, 22.963], [8.103, 6.888, 24.497], [4.978, 2.7, 20.546], [9.849, 1.32, 22.677], [4.984, 2.153, 13.656], [5.695, 2.099, 16.567], [1.083, 10.346, 20.756], [2.652, 1.3, 19.152], [4.597, 9.328, 24.435], [4.6, 6.888, 24.5], [0.477, 8.377, 17.186], [6.347, 9.291, 22.482], [4.598, 4.074, 24.446], [9.85, 6.566, 22.675], [4.597, 1.632, 24.492], [9.85, 9.294, 22.479], [6.35, 8.038, 24.068], [3.026, 9.841, 19.854], [2.816, 4.125, 19.39], [2.85, 9.289, 22.481], [5.164, 10.428, 16.845], [6.875, 3.615, 17.212], [8.111, 0.226, 20.802], [6.775, 8.933, 12.705], [1.098, 5.448, 22.976], [9.85, 8.036, 24.062], [1.1, 4.075, 24.448], [1.099, 1.632, 24.494], [9.7, 10.478, 18.431], [2.85, 8.037, 24.068], [2.848, 1.315, 22.676], [0.465, 5.713, 15.93], [4.218, 2.9, 15.364], [9.849, 2.782, 24.075], [6.349, 2.781, 24.073], [9.707, 7.792, 19.513], [7.318, 8.598, 14.785], [8.098, 4.074, 24.45], [6.145, 8.481, 16.666], [2.848, 4.039, 22.492], [7.1, 2.838, 19.142], [2.918, 3.606, 16.814], [4.598, 0.199, 22.961], [1.094, 6.887, 24.497], [6.349, 1.316, 22.679], [2.488, 5.518, 16.418], [2.882, 6.116, 19.813], [8.099, 1.632, 24.496], [2.848, 2.686, 20.54], [6.444, 5.278, 18.383], [3.494, 1.061, 15.886], [2.479, 7.994, 20.022], [1.098, 9.327, 24.434], [9.107, 5.659, 15.181], [8.099, 0.202, 22.962], [4.631, 0.105, 20.81], [4.649, 5.519, 20.81], [6.338, 1.058, 20.115], [2.849, 2.781, 24.071], [5.843, 10.102, 14.824], [3.758, 9.654, 17.978], [0.992, 5.512, 20.844], [1.527, 6.127, 18.162], [5.662, 0.539, 13.076], [1.861, 1.331, 12.857], [0.379, 8.25, 13.269], [6.301, 0.265, 18.398], [0.75, 3.837, 12.731], [0.863, 0.879, 16.245], [10.183, 6.753, 18.002], [3.803, 10.222, 13.023], [0.59, 2.811, 20.397], [3.951, 6.393, 18.01], [2.214, 1.817, 17.361], [10.195, 9.985, 16.722], [5.711, 7.082, 17.957], [10.084, 4.335, 20.419], [8.661, 6.814, 16.873], [6.748, 6.627, 14.858], [2.104, 0.301, 14.738], [8.626, 9.802, 15.732], [9.263, 7.59, 14.212], [9.845, 1.733, 12.784], [9.741, 4.926, 18.678]]}, "structure_after_r2SCAN": {"cell_angstrom": [10.5, 10.5, 30.0], "elements": "O O Si O Si O O O O O Si Si O O O O O O O Si O O Si O O O O O Si O O O O Si O Si O Si O O Si O O O Si O O O Si O Si Si Si Si Si O O O O O O O O O Si Si Si Si O Si O Si Hf O O O Hf Hf O O O O O O Hf Hf O O O O O O O O O O O O O O O Hf Hf O O Hf Hf O O Hf Hf O O O Hf O O Hf Hf Hf O Hf O O O O O Hf O O Hf Hf O Hf O O O O Hf Hf O O Hf Hf O O O O Ta O Ta O O O Ta O O O Mg Ta Ta Ta O O Mg O O O O", "tags": "0001001101111000001110110011010100000101011001001011111111001111100000001122122121212221211112212222221121111222212211221121211222112111121211121111111111111111111111111", "positions_angstrom": [[3.497, 2.172, 6.598], [4.709, 10.22, 8.925], [0.591, 2.062, 8.96], [7.334, 2.498, 9.592], [2.102, 1.363, 6.608], [1.678, 7.81, 5.5], [0.767, 2.103, 10.546], [3.045, 4.54, 12.015], [9.574, 1.588, 8.616], [8.67, 0.53, 10.821], [6.817, 3.939, 10.046], [8.441, 5.698, 11.853], [5.507, 3.917, 11.023], [1.025, 2.388, 5.942], [9.637, 4.157, 6.691], [4.038, 8.484, 6.152], [7.383, 0.137, 8.567], [5.687, 0.768, 6.758], [5.288, 8.434, 10.671], [4.595, 4.949, 11.871], [9.545, 6.551, 10.967], [10.448, 8.305, 9.233], [4.572, 0.992, 9.9], [8.065, 4.443, 10.926], [1.365, 6.654, 7.88], [8.922, 6.267, 8.311], [7.852, 8.208, 10.016], [2.469, 7.897, 10.123], [2.509, 8.99, 6.258], [7.093, 6.643, 11.886], [2.26, 10.498, 5.733], [3.112, 0.835, 10.576], [4.19, 7.248, 8.528], [8.236, 1.189, 9.435], [9.948, 6.637, 5.965], [6.011, 10.142, 7.899], [7.526, 5.428, 6.271], [4.068, 7.512, 10.094], [5.747, 3.474, 6.672], [1.387, 9.642, 11.91], [4.978, 2.168, 7.212], [6.015, 4.466, 15.72], [8.903, 5.268, 13.313], [4.911, 2.234, 8.855], [9.001, 5.64, 6.819], [5.238, 5.197, 13.345], [5.216, 6.1, 6.632], [1.629, 1.094, 8.156], [0.69, 2.465, 12.106], [0.963, 3.523, 8.319], [6.776, 8.114, 11.271], [9.17, 7.324, 9.561], [2.544, 0.273, 11.974], [1.743, 5.114, 12.834], [5.595, 5.798, 14.83], [4.409, 6.224, 10.942], [4.204, 6.365, 15.456], [2.074, 4.749, 14.344], [6.573, 4.87, 8.725], [2.074, 9.091, 7.81], [9.384, 9.686, 12.894], [5.61, 0.853, 11.131], [7.523, 1.053, 13.135], [1.27, 6.705, 12.788], [8.883, 0.641, 12.402], [6.244, 4.941, 7.118], [4.938, 7.596, 7.16], [1.471, 7.997, 8.806], [6.199, 8.6, 7.432], [1.042, 6.544, 6.281], [1.518, 5.007, 5.998], [0.704, 3.779, 6.717], [10.276, 9.773, 20.256], [7.295, 7.976, 19.47], [6.88, 6.752, 22.641], [10.38, 4.229, 22.451], [6.797, 4.468, 20.327], [8.63, 5.636, 22.933], [8.626, 9.516, 24.387], [8.833, 4.051, 16.144], [6.88, 4.227, 22.449], [8.71, 5.062, 20.819], [3.38, 6.751, 22.643], [1.28, 9.264, 14.539], [5.13, 5.637, 22.933], [1.628, 0.389, 22.919], [8.633, 7.077, 24.453], [5.508, 2.85, 20.466], [10.379, 1.508, 22.633], [5.057, 2.138, 13.604], [6.226, 2.05, 16.581], [1.549, 10.504, 20.685], [3.196, 1.513, 19.178], [5.127, 9.516, 24.391], [5.13, 7.076, 24.456], [0.638, 8.573, 16.962], [6.877, 9.48, 22.438], [5.128, 4.263, 24.402], [10.38, 6.754, 22.631], [5.128, 1.821, 24.448], [10.38, 9.482, 22.436], [6.881, 8.226, 24.024], [3.49, 9.995, 19.936], [3.375, 4.38, 19.104], [3.38, 9.477, 22.437], [5.587, 10.419, 16.914], [7.392, 3.574, 17.284], [8.63, 0.362, 20.786], [6.791, 9.074, 12.604], [1.629, 5.637, 22.932], [10.38, 8.224, 24.018], [1.63, 4.263, 24.404], [1.629, 1.82, 24.45], [10.067, 10.657, 18.41], [3.38, 8.226, 24.024], [3.379, 1.503, 22.632], [0.522, 5.996, 15.978], [4.798, 2.798, 15.42], [10.38, 2.97, 24.031], [6.879, 2.969, 24.03], [10.397, 7.946, 19.427], [7.622, 8.806, 14.686], [8.628, 4.262, 24.406], [6.74, 8.684, 16.642], [3.378, 4.227, 22.448], [7.701, 2.879, 19.174], [3.226, 3.586, 16.462], [5.128, 0.387, 22.917], [1.625, 7.075, 24.453], [6.879, 1.504, 22.635], [2.548, 5.43, 16.147], [3.664, 6.386, 19.514], [8.629, 1.82, 24.452], [3.391, 3.032, 20.407], [6.974, 5.233, 18.357], [3.927, 1.036, 15.956], [3.006, 8.123, 20.016], [1.628, 9.515, 24.39], [9.177, 5.79, 15.23], [8.629, 0.39, 22.918], [5.147, 0.233, 20.797], [5.197, 5.649, 20.754], [6.85, 1.154, 20.12], [3.379, 2.969, 24.027], [5.962, 10.101, 14.771], [4.16, 9.795, 18.061], [1.514, 5.655, 20.8], [2.094, 6.417, 17.923], [5.712, 0.483, 13.029], [1.921, 1.589, 12.811], [0.428, 8.453, 13.187], [6.765, 0.327, 18.431], [0.636, 4.054, 12.3], [1.241, 0.987, 16.18], [10.703, 6.88, 17.898], [3.72, 10.325, 13.017], [1.2, 2.987, 20.382], [4.996, 6.901, 18.166], [2.647, 1.813, 17.349], [10.433, 10.225, 16.668], [6.847, 7.242, 17.969], [10.641, 4.483, 20.405], [8.827, 6.873, 17.036], [6.928, 6.75, 14.86], [2.511, 0.343, 14.752], [8.868, 10.1, 15.651], [9.433, 7.713, 14.282], [9.891, 1.828, 12.789], [10.342, 5.119, 18.643]]}, "run_times": ["melt and quench of 2 cells with the learned potential PET-MAD, 64 runs (169 atoms): 2,224 to 4,476 s each on 4 vCPUs (AMD EPYC, Intel Xeon).", "r²SCAN relaxation, 128 runs (169 atoms): 119 to 1,225 s each on 16 vCPUs (AMD EPYC, Intel Xeon).", "HSE06 single point, 4 runs (169 atoms): 440 to 830 s each on 16 vCPUs (AMD EPYC, Intel Xeon)."]}